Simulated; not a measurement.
{"what": "the F 1s, Ge 2p and O 1s XPS lines at a defect", "defect": "a dangling bond on Ge, backed by three Ge", "passivant": "F", "place": "0.9 Å into the Ge from interface 1, Ge(001) under nitrided GeO₂", "stack": "nitrided GeO₂ on Ge(001)", "model": "The clean cell has 193 atoms and is 11.4 × 11.4 Å in the plane. It repeats 17 Å of Ge and 11 Å of amorphous GeO₂, with no vacuum. In the plane the Ge has r²SCAN's lattice constant (a = 5.677 Å). The film is one small, fully bonded network of about 3.6 g/cm³, which stands in for the glass. It has five N atoms near interface 1 and three near interface 2, but its band edges and permittivity are taken as the pure oxide's. The channel's atoms with one, two and three bonds to O or N number 1, 7 and 0 at interface 1, and 4, 3 and 1 at interface 2. The cell is one of 48 networks that were annealed by switching bonds under a model of springs, with four H atoms on chosen sorts of site. The learned potential PET-MAD relaxed the lowest, and r²SCAN chose among eight for a low energy, a clean gap, a small field in the channel and a usual density. The cell was aged until 47 anneals and pushes with PET-MAD proposed nothing that r²SCAN put 0.01 eV lower. r²SCAN then relaxed its atoms and its period. A real interface has many local structures, and this is only one.", "method": "XPS binding energies by ΔSCF in VASP 6.6.1, with plane waves to 420 eV and PAW potentials, in the screened hybrid HSE06, the meta-GGA r²SCAN and the GGA PBEsol, each self-consistent. A binding energy is the total energy with one core electron taken from one atom, less the ground state's, with the atoms held. The valence electrons relax about the hole. The hole is spherical and has no spin, and the other core electrons are frozen, so there are no multiplets, spin–orbit splittings, satellites or widths. The structures were relaxed beforehand in our DFT code's HSE06. The runs have the one k-point (¼, ¼, ¼). The electron leaves the cell, and the hole's periodic images are removed by this study's own solution of Komsa and Pasquarello's model, with the layers' calculated optical permittivities. That leaves a lone hole at its nearest interface, with the thick layer on each side going on for ever, and with any layer of under 8.5 Å between them as it is. No layer has free carriers. The defect has the lowest form that a search found near its site, from starts that were built by rule or proposed by learned potentials. It's named as it was built, and its bonds show what it became. Only a few of the added and near atoms have a hole. Most near ones were picked for a bond to an added atom or for the largest change of their potential in our DFT code, so they aren't typical. Each charge has the spin that a search for lower electronic states found in our DFT code, and keeps it with the hole. Of the charges that stayed at the defect, those given are up to three that HSE06 has lowest as the Fermi level crosses the gap of Ge, with the one at its top, and the neutral one of a bare O vacancy. None under −4 was tried, and those over +4 only for some impurities and added protons. The defect's own images are removed by that model too, with static permittivities, and its cell is lined up with the clean stack at the far atoms. The PAW files are F, Ge_d_GW, H, N and O. VASP's warning from BRMIX comes once, as a charged cell's run starts from neutral atoms' densities, and is harmless there. Where mixing didn't settle, a run went on by direct minimisation, and any error from FEXCP is that first try's.", "known_errors": "Against measurements, this study's HSE06 values (r²SCAN's at metals) were off on average by 0.32 eV (28.4%) in 55 shifts of atoms at interfaces or defects (with the right sign in 50 of the 51 of 0.3 eV or more), 0.33 eV (12.1%) in 16 shifts between layers (with the right sign in 16 of the 16 of 0.3 eV or more) and 0.42 eV (42% of a typical shift of 1 eV) in 38 lines counted from another element's or from a metal's Fermi level. Our marks are 25% with nine right signs in ten for each of the first two groups, and 0.5 eV for the third. By those, the first misses. Without GeO₂'s values, whose miss led us to change Ge's PAW file, the first group was 0.29 eV (26.6%) off, and the first misses. 49 more measured values have no calculated one. A measured peak's assignment to a bonding is itself often inferred, and some were measured on another shell, as Ga's and Ge's 3d. Of the shifts in the first two groups, Ge's 5 were 0.70 eV (39%) off, too small; O's 12 were 0.50 eV (32.1%) off. As a test of the frozen core, HSE06's shifts between gas molecules were set against all-electron ΔSCF in PySCF: F 1s was, on average over 9 shifts, 0.05 eV (3%) off, mostly too large; Ge 2p was, on average over 4 shifts, 0.04 eV (1%) too large; O 1s was, on average over 15 shifts, 0.02 eV (1%) off. In r²SCAN, a cell of twice the area moved six shifts in three clean stacks by up to 0.04 eV (4% of a shift of 1 eV), and a 4 × 4 mesh of k-points by up to 0.01. A shift between two layers includes this model's interface dipole. Its error can only be judged from the band offsets, which have the functional's own error too. Over this study's defects the size checks average 0.02, 0.03 and 0.07 eV at charges 0, ±1 and ±2 (about 9, 3 and 6% of the initial-state changes), though far-reaching forms have none. At ±3 and ±4, where few have one, the correction for the defect's images averages 0.4 eV (25%). No higher charge has one, so those are the least sure. ", "notes": ["A hole and its periodic images can pull an empty level under the filled ones, and the lowest state then has electrons in that level, which sudden photoemission need not put there. Where that happened or was likely, or the run didn't settle, the value is instead that of the state which direct minimisation reaches from the ground state's orbitals, with no empty bands, of which VASP warns. That is so in r²SCAN and PBEsol for Ge113 in the clean stack and Ge120 in the clean stack, and in PBEsol for O139 in the clean stack."], "conventions": "A shift is positive where the binding energy is higher, and counts from a layer's mean line in the clean stack: Ge 2p from that of the Ge and O 1s from that of the amorphous GeO₂. A mean line is that of the layer's regular inner atoms, with their mean initial state and the mean screening of up to three of them. A shift's initial-state part is that of the core's Kohn–Sham level in the ground state, and its final-state part is the rest, which comes from how the hole is screened. Each binding energy is calculated as a difference from the same line in a gas, and put on an absolute scale by the measured F 1s at 694.23 eV in HF (as given in Huang, J. Chem. Theory Comput., 20, 7990, 2024) and O 1s at 539.9 eV in H₂O (as given in Huang, J. Chem. Theory Comput., 20, 7990, 2024). A shift uses no measured value. The valence edge of Ge is its bulk's, at the layer's middle in the clean stack, in each functional's own bands, and a crystal's includes spin–orbit coupling. Its distance from this cell's last filled level is our DFT code's, with r²SCAN's for PBEsol. A measurement from the Fermi level is higher by that level's height over the edge. An IAO charge is an atom's charge in our DFT code's intrinsic atomic orbitals, in HSE06, without the hole. Atoms keep their numbers in the clean stack. A depth counts from the plane that divides two layers, which an interface's own atoms can lie on either side of. Both interfaces are Ge(001) under nitrided GeO₂. Added atoms follow the last. A change is an atom's binding energy with the defect, less its own in the clean stack. Places in Å count from the defect's centre, with z across the layers.", "mean_lines_of_the_clean_stack": [{"line": "Ge 2p", "layer": "Ge", "inner_atoms": 64, "of_which_a_hole_counts_in_the_mean": 1, "shift_eV": "the zero", "Ge 2p binding energy from the valence edge of Ge, less that of gaseous GeH₄ from the vacuum, eV": {"HSE06": -7.54, "r²SCAN": -7.46, "PBEsol": -7.23}, "standard_deviation_of_their_initial_state_shifts_in_PBEsol_eV": 0.05, "slope_of_the_layer's_initial_state_shifts_along_z_in_PBEsol_eV_per_nm": 0.0, "part of the line that is screening by the other layers, in the continuum model, eV": 0.02}, {"line": "Ge 2p", "layer": "amorphous GeO₂", "inner_atoms": 10, "of_which_a_hole_counts_in_the_mean": 3, "shift_eV": {"HSE06": 2.38, "r²SCAN": 2.33, "PBEsol": 2.11}, "Ge 2p binding energy from the valence edge of Ge, less that of gaseous GeH₄ from the vacuum, eV": {"HSE06": -5.17, "r²SCAN": -5.13, "PBEsol": -5.12}, "standard_deviation_of_their_initial_state_shifts_in_PBEsol_eV": 0.13, "slope_of_the_layer's_initial_state_shifts_along_z_in_PBEsol_eV_per_nm": -0.04, "part of the line that is screening by the other layers, in the continuum model, eV": -0.23}, {"line": "O 1s", "layer": "amorphous GeO₂", "inner_atoms": 20, "of_which_a_hole_counts_in_the_mean": 3, "shift_eV": "the zero", "O 1s binding energy from the valence edge of Ge, eV": {"HSE06": 531.3, "r²SCAN": 531.48, "PBEsol": 531.67}, "standard_deviation_of_their_initial_state_shifts_in_PBEsol_eV": 0.16, "slope_of_the_layer's_initial_state_shifts_along_z_in_PBEsol_eV_per_nm": -0.04, "part of the line that is screening by the other layers, in the continuum model, eV": -0.21}], "the_same_atoms_in_the_clean_stack": [{"atom": "Ge94", "place": "0.9 Å into the Ge from interface 1", "bonds_angstrom": {"H98": 1.525, "Ge85": 2.409, "Ge97": 2.426, "Ge86": 2.435}, "iao_charge": 0.01, "Ge 2p shift, eV": {"HSE06": -0.05, "r²SCAN": -0.05, "PBEsol": -0.09}, "parts_of_PBEsol's_shift_eV": {"initial_state": -0.25, "final_state": 0.16}}, {"atom": "O167", "place": "0.5 Å into the amorphous GeO₂ from interface 1", "bonds_angstrom": {"Ge132": 1.762, "Ge91": 1.794}, "bond_angles_degrees": [124], "iao_charge": -0.83, "O 1s shift, eV": {"HSE06": -0.84, "r²SCAN": -0.82, "PBEsol": -0.77}, "parts_of_PBEsol's_shift_eV": {"initial_state": -0.06, "final_state": -0.71}}], "with_the_defect": [{"charge": "0", "net_spin_moment_mu_B": 0, "Fermi levels at which our DFT code's HSE06 has it lowest of the charges that stayed at the defect, in eV over the valence edge of Ge where that layer comes nearest, in a gap of 0.67 eV": [0.0, 0.67], "place": "0.7 Å into the Ge from interface 1", "new_bonds_angstrom": {"Ge94–F194": 1.75}, "atoms_with_a_hole": [{"atom": "F194", "which": "added", "place": "0.3 Å into the Ge from interface 1", "bonds_angstrom": {"Ge94": 1.754}, "iao_charge": -0.52, "F 1s binding energy from the valence edge of Ge, eV": {"HSE06": 683.94, "r²SCAN": 684.19, "PBEsol": 684.33}}, {"atom": "Ge94", "which": "bonded to the added F", "place": "1.1 Å into the Ge from interface 1", "bonds_angstrom": {"F194": 1.754, "Ge85": 2.395, "Ge86": 2.435, "Ge97": 2.443}, "iao_charge": 0.49, "Ge 2p shift, eV": {"HSE06": 0.61, "r²SCAN": 0.58, "PBEsol": 0.48}, "parts_of_PBEsol's_shift_eV": {"initial_state": 0.12, "final_state": 0.36}, "change_eV": {"HSE06": 0.66, "r²SCAN": 0.63, "PBEsol": 0.58}, "parts_of_PBEsol's_change_eV": {"initial_state": 0.38, "final_state": 0.2}}, {"atom": "O167", "which": "3.2 Å from the defect's centre", "place": "0.6 Å into the amorphous GeO₂ from interface 1", "bonds_angstrom": {"Ge132": 1.743, "Ge91": 1.775}, "bond_angles_degrees": [128], "iao_charge": -0.82, "O 1s shift, eV": {"HSE06": -0.98, "r²SCAN": -0.96, "PBEsol": -0.91}, "parts_of_PBEsol's_shift_eV": {"initial_state": -0.3, "final_state": -0.61}, "change_eV": {"HSE06": -0.14, "r²SCAN": -0.14, "PBEsol": -0.14}, "parts_of_PBEsol's_change_eV": {"initial_state": -0.24, "final_state": 0.1}}], "near_atoms_angstrom": {"Ge94": [-0.47, -0.63, -0.39], "F194": [0.47, 0.63, 0.39], "Ge85": [-1.88, 0.81, -1.67], "Ge86": [1.02, -2.01, -1.73], "Ge97": [-1.81, -1.87, 1.23], "O167": [2.6, 1.43, 1.32], "O181": [-0.54, 0.59, 3.27], "Ge91": [2.62, 2.25, -0.26], "N102": [-0.84, -2.31, 2.76], "Ge80": [-0.36, 2.32, -2.88], "O172": [-3.34, -1.0, 1.5], "Ge95": [-3.02, 2.35, -0.16], "O178": [-1.81, 3.57, 0.34], "Ge88": [0.93, 3.75, -1.24], "Ge81": [3.8, 0.66, -1.67], "Ge77": [-3.37, -0.65, -2.92], "Ge129": [-0.18, 2.15, 4.0], "Ge78": [-0.39, -3.38, -3.14], "Ge93": [-3.08, -3.53, -0.08]}, "PBEsol's initial-state changes of the near atoms' lines, with no hole, eV": {"Ge94 2p": 0.38, "Ge85 2p": -0.03, "Ge86 2p": 0.03, "Ge97 2p": 0.05, "O167 1s": -0.24, "O181 1s": -0.06, "Ge91 2p": -0.06, "N102 1s": 0.06, "Ge80 2p": 0.01, "O172 1s": 0.04, "Ge95 2p": 0.03, "O178 1s": 0.01, "Ge88 2p": 0.01, "Ge81 2p": 0.0, "Ge77 2p": -0.01, "Ge129 2p": -0.02, "Ge78 2p": 0.02, "Ge93 2p": 0.03}}], "agreement_of_the_functionals_on_the_changes": {"margin": 0.1, "all methods": {"on_each_atom's_sign": {"agree": 2, "disagree": 0}, "on_each_pair's_order": {"agree": 1, "disagree": 0}}, "r²SCAN against HSE06": {"on_each_atom's_sign": {"agree": 2, "disagree": 0}, "on_each_pair's_order": {"agree": 1, "disagree": 0}, "mean_difference": -0.015, "mean_absolute_difference_as_percent_of_the_mean_size": 3.8, "mean_absolute_difference_in_changes_between_atoms_as_percent_of_their_mean_size": 3.8}, "PBEsol against HSE06": {"on_each_atom's_sign": {"agree": 2, "disagree": 0}, "on_each_pair's_order": {"agree": 1, "disagree": 0}, "mean_difference": -0.04, "mean_absolute_difference_as_percent_of_the_mean_size": 10.0, "mean_absolute_difference_in_changes_between_atoms_as_percent_of_their_mean_size": 10.0}}, "median minutes for one hole on 32 CPUs, with each functional starting from the last one's orbitals": {"PBEsol": 7.4, "r²SCAN": 9.2, "HSE06": 58.6}, "run_times": ["single points of the ground state in VASP, in PBEsol, then r²SCAN, then HSE06, 2 runs (193 atoms): 5,200 to 5,339 s each on 32 vCPUs (AMD EPYC).", "single points with a core hole in VASP, in PBEsol, then r²SCAN, then HSE06, 12 runs (193 atoms): 2,824 to 6,977 s each on 32 vCPUs (AMD EPYC, Intel Xeon).", "single points with a core hole and no empty bands in VASP, from PBEsol's ground state, in PBEsol, then r²SCAN, 2 runs (193 atoms): 1,636 to 1,991 s each on 32 vCPUs (AMD EPYC).", "single points with a core hole and no empty bands in VASP, from PBEsol's ground state, in PBEsol (193 atoms): 503 s on 32 vCPUs (AMD EPYC)."]}